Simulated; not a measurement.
{"formula": "ZrAuIn", "space_group": "F-43m", "property": "point defect", "of": {"defect": "Au vacancy"}, "method": {"name": "HSE06 supercell at one k-point, with the atoms held where r²SCAN left them after a search in PBEsol, and corrected for its size", "program": "VASP 6.6.1, with our DFT code for the band gap and the permittivities, and pydefect 0.10.1 for the correction"}, "notes": ["Charges from +3 to −1 were calculated, in a supercell of 48 atoms whose images lie 11.2 Å apart. There, at one mean-value k-point, away from Γ, VASP relaxed twelve defect structures with PBEsol, and then, with r²SCAN, the best at each charge that the defect held. A relaxation stops, often at its first step in the second functional, once it is predicted to gain under 4 meV more in the first or 8 meV in the second, and that gain is counted. One that runs out of steps may have up to 50 meV left. The size correction (after Kumagai and Oba) uses a static permittivity of 24.", "The remaining notes are on the crystal's structure and ground state.", "In an intermetallic compound, boride, carbide or silicide of a transition metal, the gap in r²SCAN can be too wide as well as too narrow.", "With spin–orbit coupling a gap in r²SCAN is usually too narrow, so it needn't be nearer the real one than the gap without."], "caution": "Some of these results are doubtful; see the notes after them.", "structure": {"cell": {"a": 6.467}, "sites": [["Zr", "4a", 0, 0, 0], ["Au", "4c", 0.25, 0.25, 0.25], ["In", "4b", 0.5, 0.5, 0.5]], "relaxed_in": "r²SCAN", "starting_structure": "a calculated one from the Materials Project"}, "values": {"host_band_gap_eV": 0.68, "stable_charges": null, "transition_levels": [{"charges": "0/-1", "above_valence_band_eV": null, "below_conduction_band_eV": null}]}, "ground_state": {"method": "r²SCAN", "program": "our DFT code", "energy_above_hull_meV_per_atom": 0, "magnetic_order": "none"}, "notes_on_the_results": {"notes": ["VASP then ran HSE06 on three of the defect's structures and on the perfect cell, with the atoms held. Those are the states that were stable in r²SCAN or might become so, and the hybrid hasn't tested any other charge. The valence-band top is the perfect cell's highest level, moved by r²SCAN's step from its k-point to the true top, and the gap of 0.7 eV is HSE06's by our DFT code. These values leave out spin–orbit coupling, which narrows the ground state's gap by 0.12 eV.", "A carrier is widely spread in the hybrid. In so small a cell its exchange with itself and the size correction then make its level too deep, so that isn't settled. In our tests such acceptors came out 0.15 to 0.35 eV deeper than measured.", "A charge of +2 isn't counted, since its last carriers are probably the band's own, which only so small a cell holds near the defect.", "As the Fermi level rises through the gap, the defect's charge seems to go from +2 to 0, then −1. (+2/0) isn't settled: at a charge of +1, a further electron may well be held like the one before it, but this method can't show by how much. The charge of 0 may not be stable at all, since the state at a charge of +1 may lie lower. (0/−1) isn't settled, and came out 0.21 eV above the valence-band top and 0.46 eV below the conduction-band bottom.", "Counting from the valence-band top, the study from r²SCAN's energies, in the same gap, has (0/−1) shallow, about 0.053 eV from the valence-band top by a hydrogen-like model.", "At a charge of 0, with one unpaired electron, its 4 nearest Zr (at first 2.80 Å away) move about 0.15 Å inwards, and its 4 nearest In (at first 2.80 Å away) move about 0.1 Å inwards. At a charge of +2, with one unpaired electron and 64% of the atoms' spin on six Zr and two In, its 4 nearest Zr (at first 2.80 Å away) move about 0.1 Å inwards, and its 4 nearest In (at first 2.80 Å away) move about 0.1 Å inwards. At a charge of −1, its 4 nearest Zr (at first 2.80 Å away) move about 0.15 Å inwards, and its 4 nearest In (at first 2.80 Å away) move about 0.1 Å inwards.", "At a charge of +2 and 0 a carrier has a wide orbital, which in so small a cell gains up to 0.12 eV too much by exchange with itself, so it may be bound that much less.", "These further numbers aren't settled. By HSE06's own states, at +2, 0 and −1, (+2/0) lies 0.01 eV above the valence-band top. The energy of so spread a hole depends on the cell. At its one k-point, the perfect crystal's highest filled level lies 0.14 eV below the valence-band top, and the hole gains up to 0.12 eV by exchange with itself."], "on_the_method": {"known_error": "This sort of defect wasn't checked systematically, but donors' levels deeper than 0.1 eV were 0.3 eV from measured ones on average, and anion vacancies' 0.5 eV."}}, "run_times": {"this_property": ["Our DFT code, r²SCAN single point (3 atoms, 5×5×5 k-mesh): 4 s on 4 vCPUs (AMD EPYC).", "Our DFT code, HSE06 single point with band energies (3 atoms, 6×6×6 k-mesh, bands at 1 k-point): 14 s on 16 vCPUs (AMD EPYC).", "Our DFT code, r²SCAN single point with band energies (3 atoms, 7×7×7 k-mesh, bands at 4 k-points): 5 s on 4 vCPUs (AMD EPYC).", "Our DFT code, r²SCAN DFPT Γ-point phonons, permittivity and Born charges with their ground state (3 atoms, 8×8×8 k-mesh, further k-points of its own for the field's response): 15 s on 4 vCPUs (Intel Xeon 6975P-C).", "pydefect, finite-size charge corrections, 17 runs: 1 to 3 s each on 4 vCPUs, summing to 34 s.", "Its runs, timed or not, include those on the perfect crystal, and the semilocal search for the defect's structures."]}}